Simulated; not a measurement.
{"formula": "Ag2InGaO4", "space_group": "P-3m1", "property": "surface energy and band edges", "of": {"face": "(0 1 -1 1)", "termination": "half a plane of Ga, with O at 0.68 Å beneath it as cut"}, "method": {"name": "r²SCAN on a slab, with HSE06 for the band edges that are marked so", "program": "dft", "known_error": "In our tests on ten faces, ionisation energies were on average 0.4 eV off in HSE06 and 0.8 in r²SCAN, and up to 1.1 and 1.7 too low (MgO), and seven faces' affinities 0.3 and 0.4 eV off on average, and up to 0.9 and 1.2; the surface energy is untested."}, "notes": ["The cut leaves half of one plane on each side, and a face that ends in a whole plane can have very different values.", "The slab is bare and stoichiometric. A learned potential (PET-OMat) chose its cut and starting positions, from which r²SCAN relaxed it, with its middle held. A reconstruction may have been missed.", "The remaining notes are on the crystal's structure and ground state.", "r²SCAN puts Cu's and Ag's filled d levels too high, so such a compound's gap is typically 0.8 to 1.5 eV too narrow, and can close."], "caution": "Some of these results are doubtful; see the notes after them.", "values": {"surface_energy_J_per_m2": 0.95, "ionisation_energy_eV": 5.2, "electron_affinity_eV": 4.35, "ionisation_energy_hse06_eV": 5.75, "electron_affinity_hse06_eV": 4.0, "gap_at_face_eV": 0.85, "tensile_surface_stress_averaged_over_directions_N_per_m": -0.2, "outer_atoms_move_out_from_slab_middle_A": {"Ga": -0.97}}, "structure": {"cell": {"a": 3.129, "c": 12.581}, "sites": [["Ag", "2d", "1/3", "2/3", 0.2575], ["In", "1a", 0, 0, 0], ["Ga", "1b", 0, 0, 0.5], ["O", "2d", "1/3", "2/3", 0.0915], ["O", "2d", "1/3", "2/3", 0.4242]], "relaxed_in": "r²SCAN", "starting_structure": "a calculated one from the Open Quantum Materials Database", "slab": {"atoms": 96, "thickness_A": 15.9, "surface_cell": {"a": 6.26, "b": 12.96, "gamma": 96.9}}}, "ground_state": {"method": "r²SCAN", "program": "dft", "energy_above_hull_meV_per_atom": 49, "magnetic_order": "none"}, "notes_on_the_results": {"notes": ["Relaxing moves Ga atoms by up to 1.0 Å, so the values are of a face that has rearranged, and may no longer end as it was cut.", "The cut breaks 7.5 Ga–O (2.04 Å) and 5.0 In–O (2.14 Å) bonds per nm², besides 9.9 Ag–Ag (3.13 Å) contacts, for the two new faces together."]}, "run_times": {"this_property": ["The learned potential PET-OMat, first guess at the structure, which DFT may not use (8 atoms): 9 s on 4 vCPUs (Intel Xeon).", "The learned potential PET-OMat, screening and relaxations of candidate slabs, 3 runs (at most 128 atoms): from 37 s (1 face) to 5.1 min (14 faces) on 16 vCPUs, summing to 6.8 min.", "r²SCAN relaxation in a fixed cell (32 atoms, 16 k-points, cell with vacuum, 5 steps): 22 s on 16 vCPUs (AMD EPYC).", "r²SCAN single point, 3 runs: from 15 s (8 atoms, 351 k-points) to 72 s (32 atoms, 27 k-points, cell with vacuum) on 4 vCPUs (Intel Xeon), summing to 2.0 min.", "r²SCAN relaxation in a fixed cell, 5 runs (cell with vacuum): from 24 s (56 atoms, 10 k-points, 4 steps) to 76 s (96 atoms, 8 k-points, 5 steps) on 16 vCPUs (AMD EPYC), summing to 4.1 min.", "r²SCAN single point, 11 runs: from 11 s (16 atoms, 195 k-points) to 2.9 min (48 atoms, 90 k-points, cell with vacuum) on 16 vCPUs (AMD EPYC), summing to 8.8 min.", "r²SCAN single point, 2 runs: 23 s (8 atoms, 351 k-points) and 37 s (32 atoms, 12 k-points, cell with vacuum) on 4 vCPUs (AMD EPYC).", "r²SCAN single point with band energies, 3 runs (cell with vacuum): from 47 s (48 atoms, 27 k-points, bands at 23 k-points) to 2.1 min (96 atoms, 15 k-points, bands at 17 k-points) on 16 vCPUs (AMD EPYC), summing to 4.4 min.", "r²SCAN single point with band energies (8 atoms, 225 k-points, bands at 1 k-point): 8 s on 4 vCPUs (AMD EPYC).", "HSE06 single point with band energies (8 atoms, 225 k-points, bands at 2 k-points): 15 s on 16 vCPUs (AMD EPYC).", "HSE06 single point, 3 runs (cell with vacuum): from 93 s (32 atoms, 12 k-points) to 3.9 min (64 atoms, 6 k-points) on 16 vCPUs (AMD EPYC), summing to 7.0 min.", "Together these used 8.7 vCPU-hours.", "These runs were for 4 cuts of its faces together."]}}